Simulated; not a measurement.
{"formula": "CsBiF6", "space_group": "R-3", "property": "point defect", "of": {"defect": "Cs vacancy"}, "method": {"name": "r²SCAN supercell at one k-point, searched from several starting structures in PBEsol, corrected for its size, and set against HSE06's band edges", "program": "VASP 6.6.1, with our DFT code for the band edges and the permittivity, and pydefect 0.10.1 for the correction"}, "notes": ["Charges from +1 to −1 were calculated, in a supercell of 48 atoms whose images lie 9.6 Å apart. There, at one mean-value k-point, away from Γ, VASP relaxed six defect structures with PBEsol, and then, with r²SCAN, the best at each charge that the defect held. A relaxation stops, often at its first step in the second functional, once it is predicted to gain under 4 meV more in the first or 8 meV in the second, and that gain is counted. One that runs out of steps may have up to 50 meV left. The size correction (after Kumagai and Oba) uses a static permittivity of 5.0 to 5.3 by axis.", "The remaining notes are on the crystal's structure and ground state.", "The gap of a halide in r²SCAN is typically 25 to 35% too narrow, by our tests."], "caution": "Some of these results are doubtful; see the notes after them.", "values": {"stable_charges": null, "transition_levels": null, "formation_energy_with_fermi_level_at_valence_band_top_eV": null, "formation_energy_with_fermi_level_in_mid_gap_eV": null}, "structure": {"cell": {"a": 7.975, "c": 8.173}, "sites": [["Cs", "3a", 0, 0, 0], ["Bi", "3b", 0, 0, 0.5], ["F", "18f", 0.0503, 0.2229, 0.6456]], "relaxed_in": "r²SCAN", "starting_structure": "a measured one from the Crystallography Open Database"}, "ground_state": {"method": "r²SCAN", "program": "our DFT code", "energy_above_hull_meV_per_atom": 0, "magnetic_order": "none"}, "notes_on_the_results": {"notes": ["The band edges are HSE06's, by our DFT code, 5.4 eV apart. Aligned by the mean electrostatic potential, HSE06's valence-band top lies 1.10 eV below r²SCAN's, and its conduction-band bottom 0.41 eV above r²SCAN's, whose gap is 3.89 eV with the supercell's settings. These values leave out spin–orbit coupling, which widens the ground state's gap by 0.02 eV. Unless it is said below, a deep level stays put while those edges move, so its depth changes by that edge's shift.", "The defect's levels aren't settled, since at a charge of +1 the whole cell rearranged.", "The study goes on without counting those runs of the defect, so none of the numbers below is settled. That leaves no calculated state at a charge of +1, though one there may be stable. It may lie far lower, so any formation energy below may be far too high, and any charge beyond those that were calculated is a guess. As the Fermi level rises through the gap, the defect's charge goes from 0 to −1. (0/−1) lies 2.29 eV above the valence-band top and 3.11 eV below the conduction-band bottom: its hole traps itself on a pair of F that were 2.91 Å apart. That comes from the closed shell's own orbital, counted from the band edge, which avoids the self-interaction that spreads such a carrier. This level moves with that edge, so HSE06's shift is no part of its depth.", "At a charge of −1, its 12 nearest F (at first 3.11 to 3.32 Å away) move about 0.05 Å outwards. At a charge of 0 the defect has the trapped hole. It is shared by two F, which close from 2.91 to 2.05 Å and hold 53% and 45% of its orbital.", "Formation energy, not settled: 2.10 eV with the Fermi level in mid-gap (2.52 eV at the valence-band top and −0.59 eV at the conduction-band bottom), under the conditions of growth that favour the defect most, with a chemical potential, counted from the element at 0 K, of −5.59 eV for Cs, in equilibrium with F₂ gas at 1000 K and 1 bar and solid BiF₃ from the Materials Project. Under the conditions that favour it least, it costs 0.78 eV more. Where the energy is below zero, the defect would form until it had moved the Fermi level.", "At a charge of 0 the defect can capture an electron from the conduction-band bottom, which frees 3.11 eV. Its luminescence isn't settled, since its levels aren't, so these numbers are only for information. The atoms then move, by 8.6 amu^½ Å in mass-weighted distance, and give 2.40 eV to phonons, so the emission peaks at 0.71 eV. Of that relaxation, 0.47 eV is the correction for the cell's size, mostly for the ions' polarisation beyond it. The motion and its forces are only those within the cell. By the forces that set off that motion, the phonons' mean energy is 45 meV, and so the Huang–Rhys factor is 53. That makes the band 0.77 eV wide at half its height in the cold, and 0.92 eV at 300 K. The two states' parabolas cross 0.05 eV up, which is the classical barrier to capture without light. Any error in HSE06's gap passes into these energies.", "At a charge of +1 at least one starting structure didn't settle, or rearranged the whole cell, and is left out.", "These further numbers aren't settled. A state at a charge of +1 isn't counted, since the whole cell rearranged. If it is counted, then by r²SCAN's own states, at +1, 0 and −1, without the trapped one, (+1/−1) lies 1.64 eV above the valence-band top."], "on_the_method": {"known_error": "This sort of defect wasn't checked systematically, but donors' levels deeper than 0.1 eV were 0.4 eV from measured ones on average, and anion vacancies' 0.6 eV; formation energies were 0.5 eV off for Schottky and Frenkel pairs, nearly all in halides, and a like calculation of neutral oxygen vacancies was 0.8 eV off."}}, "run_times": {"this_property": ["Our DFT code, r²SCAN single point (8 atoms, 81 k-points): 3 s on 4 vCPUs (AMD EPYC 9R45).", "Our DFT code, HSE06 single point with band energies (8 atoms, 54 k-points, bands at 1 k-point): 17 s on 16 vCPUs (Intel Xeon).", "Our DFT code, r²SCAN single point with band energies (8 atoms, 128 k-points, bands at 4 k-points): 7 s on 4 vCPUs (Intel Xeon).", "Our DFT code, r²SCAN DFPT Γ-point phonons, permittivity and Born charges with their ground state (8 atoms, 81 k-points, further k-points of its own for the field's response): 14 s on 16 vCPUs (AMD EPYC).", "pydefect, finite-size charge corrections, 15 runs: 2 to 4 s each on 4 vCPUs, summing to 41 s.", "Its runs, timed or not, include those on the perfect crystal, and any on an element, but not those behind its hull of competing phases."]}}